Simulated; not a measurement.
{"formula": "YNiAl", "space_group": "P-62m", "property": "relaxed structure and ground state", "method": {"name": "r²SCAN+D3", "program": "dft", "in_general": "The crystal is relaxed with density functional theory in a plane-wave PAW code, using r²SCAN+D3, with spin. That is r²SCAN, a meta-GGA functional, with the D3(BJ) correction for dispersion forces. DFT starts from a learned potential's guess (PET-MAD or PET-OMat) where that lies near the starting structure, and from the starting structure too where the guess goes far. A few collinear magnetic orders are tried wherever a moment survives, and the relaxation keeps the starting symmetry unless such an order lowers it. All this is at 0 K, for perfectly ordered crystals, without zero-point energy, spin–orbit coupling or a Hubbard U. D3 adds an attraction between pairs of atoms, whose strength goes by their elements and their numbers of neighbours. It is used with Becke–Johnson damping and without its three-body term. D4 has one, but its pair terms differ too, since they depend on charges and have other fitted numbers. In the binding between layers, chains or molecules, that difference outweighed the triples in about half of 38 crystals that we compared. For some elements the pairs' strength can change abruptly with the number of neighbours, which put steps of up to 75 meV per atom in the energies of their measured crystals as we scaled the cells. Such steps turned up with Cr, Mn, Fe, Co, Ni, Ge, Mo, Tc, Ru, Pd, In, Sn, W, Re, Tl and Pb, though seldom with some of them."}, "notes": ["The dispersion term of r²SCAN+D3 can change abruptly with an atom's number of neighbours. As we scaled measured crystals' cells, this put steps of up to 15 meV per atom in the energies of some with Ni. We didn't check this crystal or its elements' references for such a step. One could make its cell and energy wrong."], "structure": {"cell": {"a": 6.975, "c": 3.793}, "sites": [["Y", "3f", 0.4183, 0, 0], ["Ni", "1a", 0, 0, 0], ["Ni", "2d", "1/3", "2/3", 0.5], ["Al", "3g", 0.7657, 0, 0.5]], "relaxed_in": "r²SCAN+D3", "starting_structure": "a calculated one from the Materials Project", "before_relaxation": {"space_group": "P-62m", "cell": {"a": 6.938, "c": 3.888}, "sites": [["Y", "3f", 0.417, 0, 0], ["Ni", "1a", 0, 0, 0], ["Ni", "2d", "1/3", "2/3", 0.5], ["Al", "3g", 0.7675, 0, 0.5]]}}, "values": {"volume_Å3_per_atom": 17.75, "density_g_per_cm3": 5.44, "formation_energy_eV_per_atom": -0.592, "band_gap_eV": 0.0, "magnetic_order": "none"}, "notes_on_the_results": {"notes": ["Relaxed YNiAl: space group P-62m, 9 atoms in the primitive cell, 17.75 Å³ per atom, 5.44 g/cm³", "Neighbours: Y has 5 Ni (4 at 2.82 and 1 at 2.92 Å), 6 Al (2 at 3.08 and 4 at 3.16 Å) and 4 Y at 3.62 Å. Ni1 has 6 Al at 2.50 Å and 3 Y at 2.92 Å. Ni2 has 3 Al at 2.74 Å and 6 Y at 2.82 Å. Al has 4 Ni (2 at 2.50 and 2 at 2.74 Å), 2 Al at 2.83 Å and 6 Y (2 at 3.08 and 4 at 3.16 Å). The shortest Ni–Ni distance is 3.79 Å.", "Formation energy: −0.592 eV per atom, from hcp Y (space group P6_3/mmc, ferromagnetic in r²SCAN+D3, unlike the real metal; the moments lower it by about 40 meV per atom), ferromagnetic fcc Ni (space group Fm-3m) and fcc Al (space group Fm-3m).", "Magnetism: no moments. No lower state came from starting with parallel spins.", "Band gap (r²SCAN+D3): none, so it is a metal. The density of states at the Fermi level, averaged over about 0.1 eV, is 0.77 per eV per atom."]}, "run_times": {"this_calculation": ["r²SCAN+D3 single point, 5 runs (9 atoms): from 8 s (250 k-points, light settings) to 16 s (250 k-points, spin-polarised, light settings) on 4 vCPUs (AMD EPYC), summing to 63 s.", "r²SCAN+D3 relaxation (9 atoms, 270 k-points, 5 steps): 18 s on 4 vCPUs (AMD EPYC).", "r²SCAN+D3 relaxation (9 atoms, 637 k-points, 7 steps): 10 s on 16 vCPUs (AMD EPYC).", "r²SCAN+D3 single point with band energies (9 atoms, 396 k-points, bands at 144 k-points): 9 s on 16 vCPUs (AMD EPYC).", "s-dftd3, D3 dispersion energies at several volumes (9 atoms): 1 s on 4 vCPUs (AMD EPYC).", "Together these used 11 vCPU-minutes."]}}